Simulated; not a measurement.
{"formula": "BaSm2PtO5", "space_group": "P4/mbm", "property": "Bader charges", "method": {"name": "r²SCAN, with Bader's analysis of the density", "program": "our DFT code", "known_error": "In our tests on ten compounds of lanthanides with 4f in the core, our DFT code's charge on the lanthanide was 0.03 to 0.08 e higher than VASP's, and no other element's differed by more."}, "notes": ["Sites are numbered by element in the order of the structure's list, and are given only where an element's atoms differ by 0.05 e or more.", "A Bader charge is not an oxidation state: in a salt it's usually smaller, and in an alloy it also counts how the atoms share the space.", "Our own script averages the atoms' charges, and gives any maximum of the density on a bond between two like atoms of a non-metal or metalloid to those atoms.", "The values leave out spin–orbit coupling.", "The remaining notes are on the crystal's structure and ground state.", "Sm is calculated as trivalent, with its 4f electrons held in the core, so their moment and levels are left out. Its PAW file is pslibrary's, regenerated with an added f projector that was set by agreement with VASP.", "Sm's empty 4f level may really lie below the conduction band, and narrow the gap.", "The gap in r²SCAN is usually too narrow, unless a real 4f level lies inside it.", "With spin–orbit coupling a gap in r²SCAN is usually too narrow, so it needn't be nearer the real one than the gap without.", "The ground state's values with spin–orbit coupling are our DFT code's without it, plus the changes that VASP finds in r²SCAN, since our DFT code can't add it with our PAW files that hold 4f electrons in the core."], "caution": "The crystal's structure or ground state is in some doubt; see the notes after the results.", "values": {"mean_charges_e": {"Ba": 1.55, "Sm": 2.15, "Pt": 0.7, "O": -1.31}, "charges_of_unlike_sites_e": {"O1": -1.44, "O2": -1.27}, "mean_basin_volumes_Å3": {"Ba": 22.7, "Sm": 14.5, "Pt": 18.4, "O": 12.4}}, "structure": {"cell": {"a": 6.683, "c": 5.915}, "sites": [["Ba", "2a", 0, 0, 0], ["Sm", "4h", 0.1734, 0.6734, 0.5], ["Pt", "2d", 0, 0.5, 0], ["O", "2b", 0, 0, 0.5], ["O", "8k", 0.3603, 0.8603, 0.256]], "relaxed_in": "r²SCAN", "starting_structure": "a measured one from the Crystallography Open Database"}, "ground_state": {"method": "r²SCAN", "program": "our DFT code", "energy_above_hull_meV_per_atom": 0, "magnetic_order_without_4f_moments": "none"}, "notes_on_the_results": {"notes": ["The remaining notes are on the crystal's structure and ground state.", "The ground state's band edges weren't searched for again with spin–orbit coupling, so its gap with that may be too wide."]}, "run_times": {"this_property": ["Our DFT code, r²SCAN single point with Bader charges (18 atoms, 144 k-points): 28 s on 4 vCPUs (AMD EPYC)."]}}